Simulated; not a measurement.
{"formula": "C13H13AgN4O4S", "space_group": "P-1", "property": "spin–orbit splittings at the band edges", "method": {"name": "r²SCAN with spin–orbit coupling", "program": "dft", "known_error": "In our tests on 11 semiconductors with no atom heavier than tellurium, r²SCAN's split-off energies were typically 5% under the measured ones (in Carrier and Wei, arXiv:cond-mat/0403409), while its gaps are usually too narrow, and its spin splittings have had only one test against measurement (Sakano et al., arXiv:1205.3005)."}, "notes": ["The bands, and so the gap, were made self-consistent with spin–orbit coupling, with no atom moved.", "The crystal has an inversion, which with time reversal keeps every level twofold, so no band's spins are split.", "Coordinates of k are in the reciprocal axes of the conventional cell.", "The remaining notes are on the crystal's structure and ground state.", "r²SCAN+rVV10 puts Cu's and Ag's filled d levels too high, so such a compound's gap is typically 0.6 to 1.1 eV too narrow, and can close."], "values": {"r²SCAN_gap_without_the_coupling_eV": 2.94, "r²SCAN_gap_with_the_coupling_eV": 2.93, "valence_top_at": "zone-boundary point k = (0, 0, 0.5)", "conduction_bottom_at": "near k = (0.38, −0.21, 0.29)", "valence_spin_splitting_meV": 0, "valence_spin_splitting_coefficient_α_eV_Å": 0, "conduction_spin_splitting_meV": 0, "conduction_spin_splitting_coefficient_α_eV_Å": 0}, "structure": {"cell": {"a": 7.973, "b": 9.305, "c": 10.386, "alpha": 92.78, "beta": 71.92, "gamma": 77.19}, "sites": [["Ag", "2i", 0.192, 0.4472, 0.0894], ["C", "2i", 0.0605, 0.2712, 0.3524], ["C", "2i", 0.0893, 0.1575, 0.4327], ["C", "2i", 0.1047, 0.8142, 0.1422], ["C", "2i", 0.2307, 0.8425, 0.8451], ["C", "2i", 0.213, 0.5609, 0.4758], ["C", "2i", 0.2359, 0.0362, 0.3771], ["C", "2i", 0.276, 0.8761, 0.7114], ["C", "2i", 0.3121, 0.1435, 0.1712], ["C", "2i", 0.3293, 0.7115, 0.8725], ["C", "2i", 0.3513, 0.0277, 0.2438], ["C", "2i", 0.418, 0.7829, 0.6083], ["C", "2i", 0.4699, 0.6131, 0.7691], ["C", "2i", 0.4823, 0.3491, 0.3635], ["O", "2i", 0.1539, 0.4472, 0.8248], ["O", "2i", 0.2183, 0.6307, 0.3781], ["O", "2i", 0.2738, 0.2496, 0.8997], ["O", "2i", 0.295, 0.2431, 0.686], ["N", "2i", 0.0806, 0.6022, 0.6037], ["N", "2i", 0.1713, 0.2635, 0.2231], ["N", "2i", 0.242, 0.3126, 0.8027], ["N", "2i", 0.3358, 0.4313, 0.4734], ["H", "2i", -0.0091, 0.818, 0.1046], ["H", "2i", -0.0033, 0.1673, 0.5352], ["H", "2i", 0.0975, 0.5396, 0.6792], ["H", "2i", 0.0728, 0.7834, 0.2452], ["H", "2i", 0.1232, 0.9192, 0.9253], ["H", "2i", 0.1401, 0.9207, 0.1409], ["H", "2i", 0.203, 0.9793, 0.6888], ["H", "2i", 0.2592, 0.9468, 0.4374], ["H", "2i", 0.3111, 0.3786, 0.559], ["H", "2i", 0.3962, 0.1432, 0.0667], ["H", "2i", 0.4576, 0.8117, 0.5054], ["H", "2i", 0.4557, 0.4894, 0.209], ["H", "2i", 0.4686, 0.9349, 0.1983], ["S", "2i", 0.2992, 0.6698, 0.0419]], "relaxed_in": "r²SCAN+rVV10", "starting_structure": "a measured one from the Crystallography Open Database"}, "ground_state": {"method": "r²SCAN+rVV10", "program": "dft", "energy_above_hull_meV_per_atom": 314, "magnetic_order": "none"}, "notes_on_the_results": {"notes": ["Without the coupling, neither edge is a threefold level that lies clear of the other bands, so no split-off energy is given."]}, "run_times": {"this_property": ["r²SCAN single point, 2 runs (72 atoms): 10 s (18 k-points) and 24 s (72 k-points) on 16 vCPUs (AMD EPYC).", "r²SCAN single point with band energies, 2 runs (72 atoms, 18 k-points): 30 s (bands at 52 k-points) and 47 s (bands at 96 k-points) on 16 vCPUs (AMD EPYC).", "r²SCAN+SOC single point with band energies (72 atoms, 18 k-points, with a search for the band edges over many further k-points): 44 s on 16 vCPUs (AMD EPYC).", "Together these used 41 vCPU-minutes."]}}